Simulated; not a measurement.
{"formula": "NaCu2TaSe4", "space_group": "P-42m", "property": "electric field gradients and quadrupole couplings", "method": {"name": "r²SCAN+rVV10", "program": "dft", "known_error": "In our tests on 74 crystals, 83 quadrupole couplings of various elements lay typically 10% from the measured ones, and within 25% four times in five, though small ones can be far off."}, "notes": ["The gradients are for atoms at rest. Vzz is the tensor's principal value of largest size. A coupling is the size of eQVzz/h, for the isotope's tabulated quadrupole moment Q (Stone, IAEA, INDC(NDS)-0833, 2021).", "Spin–orbit coupling is left out, which can move the gradients at and beside Ta. In our tests it moved some heavy elements' by next to nothing, and Bi's in Bi₂Se₃ by over half.", "The remaining notes are on the crystal's structure and ground state.", "r²SCAN+rVV10 puts Cu's and Ag's filled d levels too high, so such a compound's gap is typically 0.6 to 1.1 eV too narrow, and can close."], "structure": {"cell": {"a": 5.631, "c": 6.999}, "sites": [["Na", "1a", 0, 0, 0], ["Cu", "2f", 0.5, 0, 0.5], ["Ta", "1c", 0, 0, 0.5], ["Se", "4n", 0.2507, 0.2507, 0.3011]], "relaxed_in": "r²SCAN+rVV10", "starting_structure": "a calculated one from the Open Quantum Materials Database"}, "values": {"sites": {"Na": {"Vzz_1e21_V_per_m2": -1.04, "asymmetry": 0.0, "isotope": "23Na", "quadrupole_coupling_size_MHz": 2.63, "highest_NQR_line_MHz": 1.31}, "Cu": {"Vzz_1e21_V_per_m2": -1.24, "asymmetry": 0.76, "Vzz_axis": "at right angles to c", "isotope": "63Cu", "quadrupole_coupling_size_MHz": 6.58, "highest_NQR_line_MHz": 3.59}, "Ta": {"Vzz_1e21_V_per_m2": 10.4, "asymmetry": 0.0, "isotope": "181Ta", "quadrupole_coupling_size_MHz": 797, "highest_NQR_line_MHz": 171}, "Se": {"Vzz_1e21_V_per_m2": 9.03, "asymmetry": 0.56}}}, "ground_state": {"method": "r²SCAN+rVV10", "program": "dft", "energy_above_hull_meV_per_atom": 42, "magnetic_order": "none"}, "notes_on_the_results": {"notes": ["By Löwdin's projections, Cu's d orbitals hold 9.75 electrons, and dxy + dx²−y² − (dxz + dyz)/2 − dz² is +0.03, with z along the axis of Vzz. These counts move charge from anions to cations, so they compare only between sites with like neighbours, and to about 0.03 electron. A positive imbalance makes Vzz more positive, but uneven p orbitals, which aren't counted, often outweigh it."]}, "run_times": {"this_property": ["r²SCAN+rVV10 single point with electric field gradients (8 atoms, 192 k-points): 13 s on 4 vCPUs (AMD EPYC).", "r²SCAN+rVV10 single point (8 atoms, 192 k-points): 16 s on 4 vCPUs (AMD EPYC).", "Together these used 1.9 vCPU-minutes."]}}